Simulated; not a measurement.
{"material": "amorphous SiO₂/largely crystalline HfO₂ with an oxide layer of 75% Sr and 25% Ge", "family": "dipole layers between amorphous silica and largely crystalline hafnia", "design": {"dopant": "Ge", "codopant": "Sr", "share": 75}, "added_cations_1e14_per_cm2": {"Ge": 1.81, "Sr": 5.44}, "method": "Learned potentials made this structure. NEP89 quenched the two films, and PET-MAD relaxed them, and then, with every mass set to 25 u, melted the middle of the stack at 5000 K, held it at 3200 K for 4.5 ps, cooled it to 1400 K in 9 ps and then to 100 K, and relaxed it. r²SCAN at 500 eV (PAW, Γ point, dipole correction) then relaxed it for up to 12 steps, towards 0.12 eV/Å. Atoms tagged 0 stayed where the potentials put them, and those tagged 2 moved as one body. The undoped stacks' and crystalline oxides' values were calculated beforehand in the DFT code, with the same PAW files. A threshold shift is the vacuum step of a blank, which is the same stack with a layer of HfO₂, less this stack's.", "check_against_measurements": "This method missed its check: for six elements, differences between mean shifts were 0.32 V off, where 0.25 was allowed and predicting no change gives 0.44. That supports a large change's direction, and not its size. The other quantities are unchecked. No measured shift was compared for Ge. Measured with Sr alone, in other stacks: the most negative of five caps of unknown dose (Kirsch et al., Applied Physics Letters, 2008), whose shifts were 0.25 to 0.6 V in size (Sivasubramani et al., VLSI Symposium 2007).", "limits": "There is no silicon channel, gate metal or fixed charge, and the layer was put at the interface by hand. The potentials have no explicit long-range electrostatics. PET-MAD's energies favour large dipoles more than r²SCAN's do, so it probably exaggerates differences between layers. The slab's free faces can set its gap. The melt's height is fixed by an assumed volume for each oxide, which the added thickness mostly repeats.", "note": "This is one small glass. Its step scatters from glass to glass by 0.6 to 1.2 V, depending on the layer, so only the mean of many is a prediction. A state's shares are as the DFT code divides it among the atoms, and another division would give other shares.", "zero_of_the_shifts": "The blank only adds HfO₂ to HfO₂, which should shift nothing, yet its vacuum step lies 0.26 ± 0.05 V from that of the stack with no layer, for an unknown cause. So the zero of these shifts is unsure by about that much, and those from the blank were mostly more negative than the measured ones.", "threshold_shift_of_all_cells_V": {"mean": -0.923, "standard_error": 0.083, "cells": 128, "mean_from_the_stack_with_no_layer": -0.659}, "r2SCAN": {"vacuum_step_hafnia_less_silica_eV": -1.056, "slab_gap_eV": 3.865, "highest_filled_state_shares": {"Si": 0.05, "O": 0.94, "Hf": 0.0, "Ge": 0.0, "Sr": 0.01}, "lowest_empty_state_shares": {"Si": 0.0, "O": 0.4, "Hf": 0.6, "Ge": 0.0, "Sr": 0.0}, "threshold_shift_V": -0.877, "largest_force_left_eV_per_angstrom": 0.118, "dopants": {"Ge": {"effective_coordination_number": 3.96, "oxygen_bond_angstrom": 1.759, "share_of_its_oxygens_on_Si": 0.57, "share_of_its_oxygens_on_Hf": 0.14}, "Sr": {"effective_coordination_number": 5.11, "oxygen_bond_angstrom": 2.543, "share_of_its_oxygens_on_Si": 0.48, "share_of_its_oxygens_on_Hf": 0.59}}, "Si_O_Si_bridges": 40, "oxygens_on_one_Si": 16, "O_O_bonds": 0}, "structure_from_the_learned_potentials": {"cell_angstrom": [10.5, 10.5, 29.0], "elements": "Si O O O O Si Si O O O Si O Si O O Si Si O Si Si O O O O O O O Si O O Si O O O O O O O Si O Si Si O O Si O Si O O O O Si O O O O Si O O O Si O O Si O O Si O O Si Si Si O Hf Hf O O O O O O O O Hf O Hf O O O O O Hf O Hf O Hf O O O O O Hf Hf O O Hf Hf O O O O O Hf Hf O O O O Hf Hf O O O O Hf Hf O O O O Hf Hf O O Hf Hf O Hf Hf O O O Hf O O Ge Sr O O O O Sr O Sr Ge Sr O O Sr O Sr O", "tags": "000001011011011100101010101100101100001101100101011011011110000110100100221222121111112221212121122121112212111222111122122112111222222112212211111111111111111111", "positions_angstrom": [[2.89, 8.423, 5.758], [7.888, 6.806, 6.107], [8.286, 2.009, 7.085], [9.665, 8.575, 5.61], [4.387, 8.602, 5.183], [8.686, 6.886, 16.06], [6.776, 9.222, 8.64], [4.439, 3.899, 9.697], [10.056, 5.354, 12.725], [8.072, 8.752, 7.776], [7.799, 7.798, 13.422], [0.285, 5.942, 10.309], [1.938, 3.24, 6.826], [7.548, 10.103, 9.779], [7.83, 3.606, 12.72], [9.568, 5.102, 9.678], [1.843, 8.073, 8.3], [3.144, 2.26, 6.346], [8.47, 5.056, 12.365], [1.388, 6.0, 6.3], [6.204, 2.146, 10.574], [4.971, 0.527, 5.593], [8.912, 7.797, 14.634], [1.742, 9.541, 5.401], [10.014, 3.581, 9.553], [8.966, 5.626, 8.295], [8.306, 5.211, 10.724], [2.619, 7.932, 16.359], [0.643, 9.047, 7.758], [0.4, 2.81, 6.521], [0.782, 2.589, 9.304], [2.182, 4.626, 6.063], [3.634, 8.84, 11.493], [1.891, 7.474, 17.786], [7.006, 9.18, 5.348], [5.868, 2.868, 6.038], [1.496, 6.551, 7.832], [10.315, 5.756, 6.003], [2.026, 8.56, 11.459], [5.832, 8.215, 9.597], [8.16, 8.385, 6.182], [7.521, 9.946, 11.418], [5.962, 9.663, 11.738], [10.125, 0.452, 6.131], [8.85, 5.644, 6.671], [1.466, 2.218, 10.695], [0.329, 9.528, 6.221], [1.887, 8.232, 9.86], [4.987, 1.571, 8.097], [8.684, 5.336, 15.679], [1.76, 7.04, 12.181], [9.874, 1.693, 7.102], [8.036, 0.828, 12.095], [1.168, 9.631, 12.174], [2.157, 7.042, 5.323], [5.303, 6.885, 11.654], [5.141, 8.391, 11.162], [1.937, 4.521, 12.012], [7.588, 6.222, 13.022], [5.635, 9.435, 7.513], [4.702, 1.822, 6.504], [6.578, 3.609, 8.399], [3.113, 8.473, 7.376], [0.895, 5.732, 11.798], [8.304, 8.67, 12.107], [1.97, 3.516, 8.41], [1.84, 2.843, 12.189], [10.328, 1.296, 8.587], [8.047, 4.34, 6.207], [5.397, 2.742, 9.259], [7.188, 3.207, 6.929], [5.518, 9.542, 5.9], [3.517, 2.098, 21.989], [0.016, 0.628, 23.382], [0.063, 7.843, 18.801], [7.012, 2.098, 21.994], [5.261, 4.585, 23.759], [5.267, 7.027, 23.81], [8.716, 0.085, 15.505], [5.268, 9.835, 23.755], [2.931, 4.201, 17.203], [0.291, 4.304, 17.594], [10.488, 9.92, 18.415], [3.778, 1.046, 19.968], [2.25, 9.474, 15.904], [10.397, 4.289, 19.539], [0.013, 4.626, 21.802], [0.011, 7.349, 21.997], [0.021, 9.877, 21.798], [4.335, 6.124, 19.272], [1.769, 9.832, 23.753], [3.75, 0.096, 16.755], [3.514, 4.627, 21.804], [3.977, 4.27, 18.863], [0.014, 2.101, 21.996], [3.541, 7.968, 19.125], [1.716, 8.211, 20.14], [3.514, 7.347, 21.999], [8.762, 4.586, 23.758], [3.563, 9.958, 18.758], [7.019, 7.345, 21.991], [1.561, 2.726, 17.627], [7.136, 9.365, 15.892], [5.498, 8.451, 20.064], [1.768, 1.774, 23.806], [3.517, 0.628, 23.38], [6.991, 2.501, 19.272], [8.76, 7.03, 23.817], [7.315, 7.442, 16.719], [8.561, 3.561, 20.136], [1.927, 3.748, 19.774], [3.52, 9.872, 21.799], [7.015, 5.879, 23.386], [8.763, 3.216, 22.284], [7.837, 2.214, 17.479], [3.404, 1.809, 18.111], [6.042, 4.103, 18.276], [9.733, 6.137, 19.423], [7.013, 0.63, 23.385], [8.764, 8.465, 22.282], [5.854, 0.771, 19.456], [1.762, 4.582, 23.758], [8.768, 9.838, 23.75], [8.769, 8.509, 20.135], [9.276, 0.829, 17.281], [1.764, 8.463, 22.282], [5.591, 10.476, 16.223], [1.86, 1.009, 20.402], [7.818, 9.816, 17.785], [5.262, 1.779, 23.812], [5.263, 3.218, 22.284], [5.267, 8.464, 22.283], [1.758, 7.024, 23.812], [7.015, 9.875, 21.801], [0.01, 5.878, 23.387], [7.154, 9.733, 19.645], [3.46, 1.497, 15.256], [1.765, 3.216, 22.282], [3.511, 5.877, 23.389], [4.97, 2.928, 20.198], [8.762, 1.778, 23.811], [7.016, 4.623, 21.803], [0.01, 0.522, 20.059], [8.457, 0.866, 19.872], [4.708, 4.073, 14.521], [4.259, 2.465, 14.042], [7.023, 6.162, 19.599], [0.514, 1.552, 16.4], [10.474, 2.146, 18.867], [6.507, 8.422, 14.134], [3.379, 2.415, 12.521], [4.038, 6.152, 13.544], [9.982, 7.328, 16.92], [0.678, 5.206, 15.465], [6.896, 2.165, 12.191], [0.593, 0.268, 14.209], [4.1, 8.203, 17.043], [5.889, 1.825, 13.568], [5.944, 5.712, 9.662], [0.825, 2.51, 13.34], [6.824, 3.812, 15.892], [2.45, 6.865, 15.194]]}, "structure_after_r2SCAN": {"cell_angstrom": [10.5, 10.5, 29.0], "elements": "Si O O O O Si Si O O O Si O Si O O Si Si O Si Si O O O O O O O Si O O Si O O O O O O O Si O Si Si O O Si O Si O O O O Si O O O O Si O O O Si O O Si O O Si O O Si Si Si O Hf Hf O O O O O O O O Hf O Hf O O O O O Hf O Hf O Hf O O O O O Hf Hf O O Hf Hf O O O O O Hf Hf O O O O Hf Hf O O O O Hf Hf O O O O Hf Hf O O Hf Hf O Hf Hf O O O Hf O O Ge Sr O O O O Sr O Sr Ge Sr O O Sr O Sr O", "tags": "000001011011011100101010101100101100001101100101011011011110000110100100221222121111112221212121122121112212111222111122122112111222222112212211111111111111111111", "positions_angstrom": [[2.89, 8.423, 5.758], [7.888, 6.806, 6.107], [8.286, 2.009, 7.085], [9.665, 8.575, 5.61], [4.387, 8.602, 5.183], [8.834, 6.729, 15.808], [6.776, 9.222, 8.64], [4.438, 3.811, 9.747], [10.119, 5.336, 12.636], [8.072, 8.752, 7.776], [7.841, 7.695, 13.25], [0.244, 6.028, 10.244], [1.938, 3.24, 6.826], [7.552, 10.138, 9.731], [7.988, 3.498, 12.712], [9.574, 5.102, 9.661], [1.843, 8.073, 8.3], [3.144, 2.26, 6.346], [8.55, 4.97, 12.328], [1.388, 6.0, 6.3], [6.312, 2.117, 10.529], [4.971, 0.527, 5.593], [8.977, 7.731, 14.424], [1.742, 9.541, 5.401], [10.055, 3.591, 9.556], [8.966, 5.626, 8.295], [8.31, 5.132, 10.703], [2.622, 7.797, 16.104], [0.643, 9.047, 7.758], [0.4, 2.81, 6.521], [0.797, 2.575, 9.306], [2.182, 4.626, 6.063], [3.634, 8.961, 11.495], [1.964, 7.354, 17.551], [7.006, 9.18, 5.348], [5.868, 2.868, 6.038], [1.496, 6.551, 7.832], [10.315, 5.756, 6.003], [2.04, 8.596, 11.427], [5.847, 8.23, 9.63], [8.16, 8.385, 6.182], [7.554, 9.913, 11.351], [5.995, 9.715, 11.729], [10.125, 0.452, 6.131], [8.85, 5.644, 6.671], [1.478, 2.188, 10.698], [0.329, 9.528, 6.221], [1.98, 8.212, 9.839], [4.987, 1.571, 8.097], [8.937, 5.196, 15.369], [1.714, 7.119, 12.135], [9.874, 1.693, 7.102], [8.135, 0.756, 12.054], [1.126, 9.709, 12.006], [2.157, 7.042, 5.323], [5.25, 6.966, 11.742], [5.124, 8.453, 11.187], [1.964, 4.57, 11.774], [7.582, 6.104, 12.938], [5.635, 9.435, 7.513], [4.702, 1.822, 6.504], [6.578, 3.609, 8.399], [3.113, 8.473, 7.376], [0.938, 5.797, 11.694], [8.296, 8.56, 11.928], [1.97, 3.516, 8.41], [1.963, 2.941, 12.098], [10.328, 1.296, 8.587], [8.047, 4.34, 6.207], [5.431, 2.711, 9.258], [7.188, 3.207, 6.929], [5.518, 9.542, 5.9], [3.663, 1.913, 21.724], [0.162, 0.442, 23.117], [0.151, 7.696, 18.597], [7.158, 1.912, 21.728], [5.407, 4.4, 23.493], [5.413, 6.841, 23.544], [8.82, -0.02, 15.287], [5.414, 9.649, 23.49], [3.082, 4.021, 16.926], [0.455, 4.163, 17.337], [10.621, 9.78, 18.21], [3.931, 0.853, 19.71], [2.317, 9.36, 15.671], [10.531, 4.138, 19.269], [0.159, 4.44, 21.536], [0.157, 7.164, 21.731], [0.167, 9.691, 21.532], [4.481, 5.956, 18.949], [1.915, 9.646, 23.488], [3.868, -0.049, 16.489], [3.66, 4.441, 21.538], [4.148, 4.093, 18.561], [0.16, 1.915, 21.73], [3.65, 7.782, 18.83], [1.866, 8.028, 19.893], [3.66, 7.161, 21.734], [8.908, 4.4, 23.492], [3.738, 9.764, 18.482], [7.165, 7.16, 21.725], [1.708, 2.574, 17.427], [7.298, 9.22, 15.707], [5.638, 8.266, 19.795], [1.914, 1.588, 23.54], [3.663, 0.442, 23.115], [7.131, 2.326, 19.043], [8.906, 6.844, 23.551], [7.384, 7.175, 16.41], [8.7, 3.395, 19.869], [2.079, 3.59, 19.483], [3.666, 9.686, 21.533], [7.161, 5.694, 23.12], [8.909, 3.03, 22.019], [7.979, 2.034, 17.259], [3.552, 1.629, 17.861], [6.203, 3.927, 18.004], [9.828, 5.966, 19.163], [7.159, 0.444, 23.119], [8.91, 8.28, 22.016], [5.993, 0.589, 19.165], [1.908, 4.396, 23.492], [8.914, 9.653, 23.484], [8.908, 8.343, 19.881], [9.419, 0.665, 17.083], [1.91, 8.277, 22.016], [5.714, 10.293, 15.993], [2.006, 0.868, 20.114], [7.968, 9.59, 17.559], [5.408, 1.593, 23.546], [5.409, 3.032, 22.018], [5.413, 8.278, 22.017], [1.904, 6.839, 23.546], [7.161, 9.69, 21.535], [0.156, 5.692, 23.122], [7.264, 9.557, 19.412], [3.584, 1.42, 15.062], [1.911, 3.03, 22.016], [3.657, 5.692, 23.124], [5.116, 2.748, 19.931], [8.908, 1.593, 23.546], [7.162, 4.438, 21.537], [0.14, 0.39, 19.837], [8.577, 0.706, 19.616], [4.909, 4.055, 14.455], [4.372, 2.492, 13.93], [7.166, 5.993, 19.295], [0.619, 1.434, 16.194], [10.587, 2.006, 18.639], [6.536, 8.284, 13.972], [3.506, 2.504, 12.399], [4.733, 6.442, 14.092], [10.016, 7.297, 16.734], [0.925, 4.803, 15.057], [7.005, 2.102, 12.132], [0.682, 0.304, 14.02], [4.169, 7.984, 16.69], [5.993, 1.794, 13.502], [5.847, 5.668, 9.838], [1.04, 2.697, 13.368], [7.096, 3.607, 15.645], [2.473, 6.708, 14.961]]}, "run_times": ["melt and quench of 2 cells with the learned potential PET-MAD, 64 runs (162 atoms): 2,434 to 6,188 s each on 4 vCPUs (AMD EPYC, Intel Xeon).", "r²SCAN relaxation, 128 runs (162 atoms): 106 to 1,242 s each on 16 vCPUs (AMD EPYC, Intel Xeon).", "HSE06 single point, 4 runs (162 atoms): 413 to 866 s each on 16 vCPUs (AMD EPYC, Intel Xeon)."]}